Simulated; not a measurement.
{"formula": "GaSi64", "space_group": "P-43m", "property": "Bader charges", "method": {"name": "r²SCAN, with Bader's analysis of the density", "program": "our DFT code", "known_error": "In our tests on over 100 crystals, our DFT code's and VASP's mean charges of an element differed by 0.01 e in the median, and by about 0.3 e at most, in perchlorates, where our DFT code's match a calculation with all the electrons."}, "notes": ["Sites are numbered by element in the order of the structure's list, and are given only where an element's atoms differ by 0.05 e or more.", "A Bader charge is not an oxidation state: in a salt it's usually smaller, and in an alloy it also counts how the atoms share the space.", "Our own script averages the atoms' charges, and gives any maximum of the density on a bond between two like atoms of a non-metal or metalloid to those atoms.", "Electrons between the atoms, as in an electride, count as an atom's unless the density has a maximum there."], "structure": {"cell": {"a": 10.92}, "sites": [["Ga", "1a", 0, 0, 0], ["Si", "4e", 0.1314, 0.1314, 0.1314], ["Si", "4e", 0.2556, 0.2556, 0.2556], ["Si", "4e", 0.625, 0.625, 0.625], ["Si", "4e", 0.7498, 0.7498, 0.7498], ["Si", "6f", 0.2545, 0, 0], ["Si", "6g", 0.2503, 0.5, 0.5], ["Si", "12h", 0.2504, 0.5, 0], ["Si", "12i", 0.1261, 0.1261, 0.6238], ["Si", "12i", 0.3763, 0.3763, 0.1246]], "relaxed_in": "r²SCAN", "starting_structure": "a calculated one from the Open Quantum Materials Database"}, "values": {"mean_charges_e": {"Ga": 0.29, "Si": 0.0}, "charges_of_unlike_sites_e": {"Si1": -0.11, "Si2": -0.01, "Si3": 0.01, "Si4": 0.01, "Si5": -0.09, "Si6": 0.01, "Si7": 0.01, "Si8": 0.02, "Si9": 0.01}, "mean_basin_volumes_Å3": {"Ga": 14.3, "Si": 20.1}}, "ground_state": {"method": "r²SCAN", "program": "our DFT code", "energy_above_hull_meV_per_atom": 48, "magnetic_order": "none"}, "notes_on_the_results": {"notes": ["The remaining notes are on the crystal's structure and ground state.", "The ground state's Fermi level lies about 0.2 eV above a gap of about 0.7 eV, with 1 electron between them for every 65 atoms."]}, "run_times": {"this_property": ["Our DFT code, r²SCAN single point with Bader charges (65 atoms, 256 k-points): 84 s on 16 vCPUs (AMD EPYC)."]}}